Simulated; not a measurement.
{"formula": "Ca2RhIr3Sb4", "space_group": "P-4m2", "property": "electric field gradients and quadrupole couplings", "method": {"name": "r²SCAN", "program": "dft", "known_error": "These runs use the DFT code's usual PAW data, as the ground state did."}, "notes": ["The gradients are for atoms at rest. Vzz is the tensor's principal value of largest size. A coupling is the size of eQVzz/h, for the isotope's tabulated quadrupole moment Q (Stone, IAEA, INDC(NDS)-0833, 2021). A site's number counts its element's sites in the structure's order.", "Spin–orbit coupling is left out, which can move the gradients at and beside Ir and Sb. In our tests it moved some heavy elements' by next to nothing, and Bi's in Bi₂Se₃ by over half.", "The gradients are those of the magnetic state, whose order, uneven filling of the orbitals or slight distortion can give a site a gradient or an asymmetry that the structure's symmetry forbids. Where it makes a site's atoms differ, the largest is given. An NQR line leaves out the hyperfine field of that order, which would split it."], "caution": "Some of these results are doubtful; see the notes after them.", "structure": {"cell": {"a": 4.489, "c": 10.615}, "sites": [["Ca", "2g", 0, 0.5, 0.2459], ["Rh", "1a", 0, 0, 0], ["Ir", "1b", 0.5, 0.5, 0], ["Ir", "2g", 0, 0.5, 0.6258], ["Sb", "1c", 0.5, 0.5, 0.5], ["Sb", "1d", 0, 0, 0.5], ["Sb", "2g", 0, 0.5, 0.8686]], "relaxed_in": "r²SCAN", "starting_structure": "a calculated one from the Alexandria database"}, "values": {"sites": {"Ca": {"Vzz_1e21_V_per_m2": 0.7, "asymmetry": 0.38, "isotope": "43Ca", "quadrupole_coupling_size_MHz": 0.691, "highest_NQR_line_MHz": 0.146}, "Rh": {"Vzz_1e21_V_per_m2": -1.16, "asymmetry": 0.0}, "Ir1": {"Vzz_1e21_V_per_m2": -5.33, "asymmetry": 0.0, "Vzz_axis": "along c", "isotope": "191Ir", "quadrupole_coupling_size_MHz": 105, "highest_NQR_line_MHz": 52.6}, "Ir2": {"Vzz_1e21_V_per_m2": -8.72, "asymmetry": 0.03, "Vzz_axis": "along c (towards a neighbouring Sb)", "isotope": "191Ir", "quadrupole_coupling_size_MHz": 172, "highest_NQR_line_MHz": 86.1}, "Sb1": {"Vzz_1e21_V_per_m2": -13.1, "asymmetry": 0.0, "isotope": "121Sb", "quadrupole_coupling_size_MHz": 172, "highest_NQR_line_MHz": 51.7}, "Sb2": {"Vzz_1e21_V_per_m2": -13.0, "asymmetry": 0.0, "isotope": "121Sb", "quadrupole_coupling_size_MHz": 171, "highest_NQR_line_MHz": 51.4}, "Sb3": {"Vzz_1e21_V_per_m2": -7.03, "asymmetry": 0.26, "isotope": "121Sb", "quadrupole_coupling_size_MHz": 92.3, "highest_NQR_line_MHz": 27.3}}}, "ground_state": {"method": "r²SCAN", "program": "dft", "energy_above_hull_meV_per_atom": 60, "magnetic_order": "ferromagnetic", "kind_of_order_is_decided_in_this_method": false}, "notes_on_the_results": {"notes": ["By Löwdin's projections in the DFT code, Ir1's d orbitals hold 8.25 electrons, and dxy + dx²−y² − (dxz + dyz)/2 − dz² is −0.19, with z along the axis of Vzz; Ir2's d orbitals hold 8.30 electrons, and dxy + dx²−y² − (dxz + dyz)/2 − dz² is −0.14, with z along the axis of Vzz. These counts move charge from anions to cations, so they compare only between sites with like neighbours, and to about 0.03 electron. A positive imbalance makes Vzz more positive, but uneven p orbitals, which aren't counted, often outweigh it.", "The gradient at Ir1 and Ir2 is less sure than the known error says.", "At Ca, Rh, Sb1, Sb2 and Sb3, a coarser mesh of k-points may change the gradient by up to a quarter, or by 0.04 × 10²¹ V/m² where it is small.", "The remaining notes are on the crystal's structure and ground state.", "The magnetic order is undecided, since the lowest states are too close to rank with confidence. DFT often gives a metal weak moments that the real one lacks, so this one's may not be real."]}, "run_times": {"this_property": ["r²SCAN single point with electric field gradients (10 atoms, 1,960 k-points, spin-polarised): 1.7 min on 16 vCPUs (Intel Xeon).", "r²SCAN single point with electric field gradients on a coarser k-mesh as a check (10 atoms, 864 k-points, spin-polarised): 4.8 min on 4 vCPUs (Intel Xeon).", "r²SCAN single point (10 atoms, 512 k-points, spin-polarised): 54 s on 16 vCPUs (AMD EPYC).", "Together these used 61 vCPU-minutes."]}}